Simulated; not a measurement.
{"formula": "BaSnTeO6", "space_group": "P-31c", "property": "dielectric response", "method": {"name": "r²SCAN perturbation theory, at 0 K", "program": "dft", "known_error": "In our tests against measurements, in r²SCAN, electronic permittivities of main-group and closed-shell compounds were typically 4% too high (65 crystals), and static ones under 20 were 4% off (85, mostly measured at room temperature)."}, "notes": ["The indices and the reflectance, at normal incidence, hold well below the gap and above the vibrations, and the polarisability is by Clausius and Mossotti's relation. A single permittivity is a mean over directions, and the single index and the reflectance follow from the mean electronic permittivity. The principal indices are listed lowest first, and the birefringence is their spread.", "Tensors have x along a and y in the plane of a and b, and a Born tensor is that of the atom at its site's listed position, with a row for each direction of the field.", "The listed frequencies are harmonic, at Γ and transverse, with each degenerate set given once. Stability away from Γ wasn't calculated.", "The values leave out spin–orbit coupling.", "The remaining notes are on the crystal's structure and ground state.", "The gap in r²SCAN is typically 20 to 30% too narrow, by our tests."], "values": {"static_permittivity": 9.39, "electronic_permittivity": 3.23, "ionic_permittivity": 6.17, "refractive_index": 1.8, "principal_refractive_indices": [1.71, 1.837, 1.837], "birefringence": 0.128, "reflectance_below_the_gap": 0.081, "electronic_polarisability_Å3_per_formula_unit": 14.6, "static_permittivity_tensor": [[10.2, 0, 0], [0, 10.2, 0], [0, 0, 7.85]], "electronic_permittivity_tensor": [[3.38, 0, 0], [0, 3.38, 0], [0, 0, 2.92]], "born_charges_e": [{"site": "Ba", "mean": 2.84, "tensor": [[2.52, -0.06, 0], [0.06, 2.52, 0], [0, 0, 3.48]]}, {"site": "Sn", "mean": 3.74, "tensor": [[4.42, 0, 0], [0, 4.42, 0], [0, 0, 2.37]]}, {"site": "Te", "mean": 4.67, "tensor": [[5.31, 0, 0], [0, 5.31, 0], [0, 0, 3.41]]}, {"site": "O", "mean": -1.88, "tensor": [[-2.16, -0.4, 0.07], [-0.41, -1.92, -0.44], [0.13, -0.47, -1.54]]}], "infrared_active_frequencies_cm-1": [76, 92, 112, 147, 188, 255, 280, 322, 453, 521, 549, 556, 622, 651], "permittivity_that_each_adds": [0.01, 1.86, 1.24, 0.01, 0.07, 0.02, 0.94, 0.29, 0.25, 1.03, 0.24, 0.02, 0.12, 0.05], "other_optical_frequencies_cm-1": [56, 88, 144, 146, 197, 261, 270, 281, 283, 325, 459, 526, 564, 581, 626, 627, 656, 681, 682, 691], "highest_polar_longitudinal_frequency_cm-1": 692}, "structure": {"cell": {"a": 5.353, "c": 11.553}, "sites": [["Ba", "2b", 0, 0, 0], ["Sn", "2c", "1/3", "2/3", 0.25], ["Te", "2d", "2/3", "1/3", 0.25], ["O", "12i", 0.0185, 0.3924, 0.6536]], "relaxed_in": "r²SCAN", "starting_structure": "a calculated one from the Alexandria database"}, "ground_state": {"method": "r²SCAN", "program": "dft", "energy_above_hull_meV_per_atom": 0, "magnetic_order": "none"}, "notes_on_the_results": {"notes": ["Of the 6.17 that the ions add to the mean permittivity, 1.86 comes from the vibration at 92 cm⁻¹ (kinetic energy 71% Ba and 10% Te), 1.24 from that at 112 cm⁻¹ (60% Ba, 25% O and 13% Te) and 1.03 from that at 521 cm⁻¹ (88% O). The polar vibrations' mean frequency, weighted by what each adds and taken over inverse squares, is 134 cm⁻¹.", "The lowest optical vibration's kinetic energy is 37% Te, 35% Sn and 28% O, and the highest one's 80% O and 17% Te.", "The structure's symmetry forbids piezoelectricity."]}, "run_times": {"this_property": ["r²SCAN DFPT Γ-point phonons, permittivity and Born charges with their ground state (18 atoms, 48 k-points, further k-points of its own for the field's response): 37 s on 16 vCPUs (Intel Xeon)."]}}